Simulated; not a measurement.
{"formula": "LiHoW2O8", "space_group": "P2/c", "property": "band gap", "method": {"name": "HSE06, without phonons or spin–orbit coupling, but for the values that name the coupling", "program": "our DFT code"}, "notes": ["Real 4f levels can lie within the gap, and absorb light below it.", "Coordinates of k are in the reciprocal axes of the conventional cell.", "The remaining notes are on the crystal's structure and ground state.", "Ho is calculated as trivalent, with its 4f electrons held in the core, so their moment and levels are left out. Its PAW file is pslibrary's, regenerated with an added f projector that was set by agreement with VASP.", "The ground state's values with spin–orbit coupling are our DFT code's without it, plus the changes that VASP finds in r²SCAN, since our DFT code can't add it with our PAW files that hold 4f electrons in the core."], "values": {"band_gap_eV": 5.1, "gap_type": "indirect", "valence_top_at": "zone-boundary point k = (0.5, 0, 0)", "conduction_bottom_at": "zone-boundary point k = (0, 0.5, 0)", "least_direct_gap_eV": 5.23, "least_direct_gap_at": "zone-boundary point k = (0, 0.5, 0)", "band_gap_with_spin_orbit_eV": 5.06, "least_direct_gap_with_spin_orbit_eV": 5.19}, "structure": {"cell": {"a": 4.976, "b": 5.842, "c": 10.849, "beta": 113.82}, "sites": [["Li", "2e", 0, 0.2615, 0.25], ["Ho", "2f", 0.5, 0.6925, 0.25], ["W", "4g", 0.2658, 0.1813, 0.0176], ["O", "4g", 0.1483, 0.1085, 0.5955], ["O", "4g", 0.2268, 0.373, 0.1364], ["O", "4g", 0.2867, 0.3692, 0.8919], ["O", "4g", 0.3527, 0.0864, 0.3863]], "relaxed_in": "r²SCAN", "starting_structure": "a calculated one from the Materials Project"}, "ground_state": {"method": "r²SCAN", "program": "our DFT code", "energy_above_hull_meV_per_atom": 0, "band_gap_eV": 4.03, "band_gap_with_spin_orbit_eV": 3.99, "magnetic_order_without_4f_moments": "none"}, "notes_on_the_results": {"notes": ["The gap with spin–orbit coupling is HSE06's, less the 0.04 eV that the coupling takes from the gap in VASP's r²SCAN on this structure. That is only an estimate. The least direct gap with it is estimated in the same way. The coupling can't be added in our DFT code, since our PAW files with 4f electrons in the core are only scalar-relativistic."], "on_the_method": {"known_error": "In our tests on 35 oxides of early transition metals to which it gave over 4 eV, HSE06's gap was always wider than the measured one, mostly an edge of absorption, by 1.0 eV on average."}}, "run_times": {"this_property": ["Our DFT code, HSE06 single point with band energies (24 atoms, 24 k-points, bands at 4 k-points): 2.2 min on 16 vCPUs (Intel Xeon)."]}}